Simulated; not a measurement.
{"formula": "Ba2YGaTe5", "space_group": "Cmc2_1", "property": "the gap in a hybrid made for molecules, with unscreened exchange at long range", "method": {"name": "a long-range corrected hybrid, starting from the crystal as relaxed in r²SCAN+rVV10", "program": "dft", "settings": {"hybrid": "CAM-B3LYP"}, "run_in": "CAM-B3LYP", "as_run": ["The DFT code calculated the crystal as relaxed in r²SCAN+rVV10, with no atom moved, in CAM-B3LYP, which has 19% exact exchange at short range and 65% at long range, with parameters fitted to molecules."], "in_general": "CAM-B3LYP (Yanai et al., 2004) and LC-ωPBE (Vydrov and Scuseria, 2006) lack a crystal's screening. Spin–orbit coupling and zero-point motion are left out. Allowing for those, in our tests CAM-B3LYP's gaps were 1 to 3 eV too wide in semiconductors and main-group oxides, and LC-ωPBE's 4 to 5, reaching 5 and 7 with partly filled d shells. CAM-B3LYP was within about 1 eV in alkali halides and alkaline-earth fluorides. The DFT code gives the levels and the moments. Our own scripts find the band edges, taking levels between the k-mesh's points from a like hybrid of shorter range.", "caveats": ["Spin–orbit coupling, which is left out, may narrow this gap. In our tests on 257 tellurides, pooled over methods from PBE and r²SCAN to hybrids and G₀W₀, it took 0.2 eV off the gap in the median, and up to 0.6."]}, "notes": ["The DFT code calculated the crystal as relaxed in r²SCAN+rVV10, with no atom moved, in CAM-B3LYP, which has 19% exact exchange at short range and 65% at long range, with parameters fitted to molecules."], "values": {"band_gap_by_CAM-B3LYP_in_eV": 3.42}, "structure": {"cell": {"a": 4.467, "b": 20.16, "c": 14.149}, "sites": [["Ba", "4a", 0, 0.1215, 0], ["Ba", "4a", 0, 0.1268, 0.3612], ["Y", "4a", 0, 0.204, 0.6625], ["Ga", "4a", 0, 0.4405, 0.2609], ["Te", "4a", 0, 0.0439, 0.653], ["Te", "4a", 0, 0.2969, 0.0175], ["Te", "4a", 0, 0.3126, 0.3168], ["Te", "4a", 0, 0.3518, 0.6795], ["Te", "4a", 0, 0.4984, 0.9207]], "relaxed_in": "r²SCAN+rVV10", "starting_structure": "a measured one from the Crystallography Open Database"}, "notes_on_the_results": {"notes": ["Band gap (CAM-B3LYP): 3.42 eV, direct, at Γ. Spin–orbit coupling, which is left out, may narrow this gap. In our tests on 257 tellurides, pooled over methods from PBE and r²SCAN to hybrids and G₀W₀, it took 0.2 eV off the gap in the median, and up to 0.6. r²SCAN+rVV10's own gap is 0.70 eV, and direct."]}, "run_times": {"this_calculation": ["CAM-B3LYP single point (18 atoms, 24 k-points): 2.9 min on 32 vCPUs (AMD EPYC).", "The DFT code, double-range-separated hybrid single point with band energies (18 atoms, 24 k-points, bands at 3 k-points): 5.3 min on 32 vCPUs (AMD EPYC).", "Together these used 4.4 vCPU-hours."]}}